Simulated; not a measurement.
{"material": "amorphous C₇₃H₁₄Si₁₃ at 2.051 g/cm³", "family": "covalent amorphous films", "design": {"base": "C", "second": "Si", "second_percent": 13, "third": "H", "third_percent": 14, "fourth": null, "fourth_percent": 0, "packing": 72}, "nominal_atomic_percent": {"C": 73.0, "H": 14.0, "Si": 13.0}, "method": "Learned potentials (NEPs) cooled 6 melts of about 114 atoms (starting temperature 4000 K) at 35 to 140 K/ps, at the design's density. Of several coolings of each, the amorphous one of lowest energy was annealed by the learned potential PET-MAD. The amorphous ones were 5 from NEP89. r²SCAN+rVV10 then relaxed each glass's atoms at 0 K. Springs hindered gas molecules from forming while it was hot, and where there is Si they also hinder any O from bonding to C or H. The density is an input. So fast a quench leaves far more dangling bonds than a real film has, and the composition may really crystallise or unmix. VASP then calculated the cells in r²SCAN+rVV10 at one k-point, without spin. A cell counts as relaxed if no force is over 0.15 eV/Å. A learned potential proposes how the ions follow a strain or a field, and directions in which it slides are pinned. That can leave one cell's modulus a fifth too high. The moduli are Voigt's averages, an upper bound. Neighbours are counted within 0.4 Å of the sum of their covalent radii but not across four-membered rings, and their means are over the atoms other than hydrogen. The mean bond length averages each kind of bond's median, and leaves out bonds to hydrogen. The formation energy is from the elements' crystals and molecules, whose runs had their own cutoff and k-meshes, with no correction. The electrons' responses are plain r²SCAN's. The spectrum is of independent electrons on a finer mesh, with the empty bands raised by HSE06's shift. The index is at 633 nm, from ε∞ in a finite field, with that spectrum's dispersion. A defect's absorption can pull a cell's index below √ε∞.", "check_against_measurements": {"summary": "Against measurements on deposited films, at their measured densities, this method's mean error, and its root-mean-square error in a change, were: Young's modulus 15% high and 31% (9 cases, and 4 with no value); index 31% high and 76% (10 cases, and 7 with no value); dielectric constant κ 4% low and 23% (13 cases, and 1 with no value). Over amorphous materials of all sorts, they were 1% high and 2% for 50 bond lengths, and 1% high and 13% for 53 coordination numbers. The index did no better than predicting no change. No formation energy or thermal conductivity was compared.", "properties": {"Young's modulus": {"bar": "missed, with an error in a change of 31%, against a bar of 22% and 143% for predicting no change", "least_change_taken_as_resolved": "37%"}, "dielectric constant κ": {"bar": "missed, with an error in a change of 23%, against a bar of 15% and 40% for predicting no change", "least_change_taken_as_resolved": "27%"}, "mean bond length": {"bar": "missed, with an error in a change of 2.7% among films, against a bar of 2% and 22% for predicting no change", "least_change_taken_as_resolved": "4%"}, "mean coordination number": {"bar": "missed, with an error in a change of 13% (15% among films), against a bar of 10% and 69% for predicting no change", "least_change_taken_as_resolved": "17%"}}, "failed": {"refractive index": "an error in a change of 76%, against a bar of 3.5% and 18% for predicting no change"}}, "caution": "Some of these results are doubtful; see the notes after them.", "density_g_per_cm3": {"mean": 2.051, "standard_error": 0.0, "cells": 5}, "youngs_modulus_gpa": {"mean": 163.209, "standard_error": 5.795, "cells": 5}, "mean_coordination": {"mean": 3.293, "standard_error": 0.012, "cells": 5}, "mean_bond_length_angstrom": {"mean": 1.605, "standard_error": 0.004, "cells": 5}, "formation_energy_ev_per_atom": {"mean": 0.379, "standard_error": 0.009, "cells": 5}, "pressure_gpa": {"mean": 0.632, "standard_error": 0.852, "cells": 5}, "reuss_lower_bound_on_youngs_modulus_gpa": 127.206, "neighbours": {"C": {"C": {"number": 2.547, "median_distance_angstrom": 1.432}, "H": {"number": 0.177, "median_distance_angstrom": 1.093}, "Si": {"number": 0.456, "median_distance_angstrom": 1.896}}, "H": {"C": {"number": 0.925, "median_distance_angstrom": 1.093}, "Si": {"number": 0.075, "median_distance_angstrom": 1.485}}, "Si": {"C": {"number": 2.533, "median_distance_angstrom": 1.896}, "H": {"number": 0.08, "median_distance_angstrom": 1.485}, "Si": {"number": 1.307, "median_distance_angstrom": 2.357}}}, "notes_on_the_results": {"remarks": ["1 of the 6 melts ended with crystallites or stacked layers, and is left out.", "Cell 1 gave no response to a field. Its gap in r²SCAN is under 0.25 eV, which is too narrow for a finite field.", "Cell 3 gave no response to a field. The electrons didn't reach self-consistency.", "Cell 4 gave no response to a field. The electrons didn't reach self-consistency.", "HSE06's highest filled and lowest empty levels at Γ, which may be a defect's, lie 0.22, 0.38, 0.93 eV apart in the cells. It puts the six levels on each side of the gap 0.44 eV further apart, on average, than r²SCAN does."]}, "run_times": ["melt and quenches on learned NEPs in LAMMPS, and an anneal on PET-MAD-S 1.6, 6 runs (112 to 115 atoms): 4,520 to 7,165 s each on 4 vCPUs (AMD EPYC).", "r²SCAN+rVV10 relaxation in VASP, 5 runs (114 to 115 atoms): 371 to 737 s each on 16 vCPUs (AMD EPYC, Intel Xeon).", "a step, with no result, 3 runs: 80 to 4,694 s each on 16 vCPUs (AMD EPYC, Intel Xeon).", "r²SCAN+rVV10 elastic constants in VASP, 5 runs (114 to 115 atoms): 638 to 1,187 s each on 16 vCPUs (AMD EPYC, Intel Xeon).", "HSE06 levels in VASP, 3 runs (114 atoms): 92 to 148 s each on 16 vCPUs (AMD EPYC).", "r²SCAN optical spectrum in VASP, 3 runs (114 atoms): 269 to 451 s each on 16 vCPUs (AMD EPYC, Intel Xeon)."]}